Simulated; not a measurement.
{"material": "Ag(001) on LaGaO₃(010) (orthorhombic perovskite structure)", "family": "metal films on oxides and halides", "design": {"metal": "Ag(001)", "substrate": "LaGaO3(010)"}, "interface": "Ag(001) on LaGaO₃(010) (orthorhombic perovskite structure)", "metal_structure": "fcc", "model": "A clean film on a clean face, at 0 K. It is strained to a common cell with at least six of its atoms to a layer, and never to a smaller one or a multiple of that, even where the two lattices match, so it usually meets the face at many different sites. The work of adhesion is the work to part them, or twice the metal's surface energy if that is less. The contact angle follows from it by the Young–Dupré equation.", "method": "r²SCAN+rVV10 with PAW at 450 eV, in the DFT code. The learned potential PET-MAD searched for the face's reconstruction and the film's placing, and DFT relaxed the lowest that it found, with the ceramic's lower half held and the film's outer layers rigid. There is no dipole correction. The ceramic's surface energy is that of the lowest reconstruction that PET-MAD found in short searches of the face's smallest cell and of larger ones, by r²SCAN+rVV10, with its own PAW datasets and a smooth cutoff centred on 540 eV. It was relaxed on the slab's top, and the underside's share was taken off, so that the value is for a slab with it on both faces. A longer search might lower it. Each material's crystal, the ceramic's surface energy, the metal's and an insulator's band edges were calculated once beforehand, and aren't among this design's timed runs. The crystals and edges are from the DFT code, and a surface energy whose method isn't given above is from the DFT code.", "check_against_measurements": {"summary": "The work of adhesion was compared with published wetting, mostly read at second hand (Harding 1970, Ogino 1973, Li 1992, Gladkikh 2015, and others). Nearly all is of liquid drops, whose works were divided by 0.78, the median ratio of the liquids' measured tensions to the calculated surface energies. On 46 pairs, changes were 0.73 J/m² off, against 0.84 for predicting none, but changes of substrate alone were no better than predicting none, and Fe, Co and Ni on silica came out about 1 J/m² too low. So the least change is supported only for a change of metal. A single contact angle, fitted to all pairs, does better, at 0.60. Pairs that reacted in the laboratory were left out, though some are allowed here, such as Ti on MgO. The angle was not scored, and the height and the barrier are unchecked. Three pairs that were found later, on Y₂O₃ and BaTiO₃, were missed by 0.4 to 0.6 J/m², and leave those figures nearly as they are. Only 16 of the listed crystals were compared, so the rest are unchecked, as are films of Sb, Bi and compounds.", "properties": {"work of adhesion": {"bar": "missed, with an error in a change of 0.73 J/m² where at most 0.45 was allowed, and 73% of signs right where 80% were needed", "least_change_taken_as_resolved": "0.8 J/m²"}}, "failed": {"a work of adhesion's change between two substrates": "an error in a change of 0.68 J/m², against a bar of 0.45 and 0.60 for predicting no change"}}, "warnings": ["This face is polar, so half of its outermost plane was moved to the slab's other side. A real one may be compensated otherwise."], "caution": "Some of these results are doubtful; see the notes after them.", "work_of_adhesion_J_per_m2": null, "work_to_part_J_per_m2": null, "work_to_part_before_sides_relax_J_per_m2": null, "work_to_part_by_PET_MAD_J_per_m2": null, "given_back_as_sides_relax_J_per_m2": null, "contact_angle_degrees": null, "metal_surface_energy_J_per_m2": 1.29, "ceramic_surface_energy_mean_of_both_faces_J_per_m2": 1.6, "first_layer_above_highest_ceramic_atom_angstrom": null, "first_layer_to_nearest_ceramic_atom": null, "in_the_top_angstrom_of_a_cell_of_the_bare_face": "2 O and 1 Ga, for the reconstruction under the film", "area_angstrom2": 120.7, "film_principal_strains": [0.0868, -0.0444], "angle_as_laid_between_film_shortest_in_plane_bond_and_face_shortest_repeat_degrees": 0.0, "k_mesh": [5, 1, 1], "electron_barrier_with_HSE06_edges_eV": null, "ceramic_HSE06_gap_on_its_mesh_eV": 5.53, "barrier_range_over_the_middle_atoms_eV": null, "barrier_definition": "The bulk's HSE06 conduction edge, lined up on the electrostatic potential at the slab's middle atoms, less the slab's r²SCAN+rVV10 Fermi level. The range is the span of those atoms' line-ups. That span is between single sites of a thin, relaxed slab, and isn't the mean's error. In 173 test designs the innermost atoms alone moved the mean by at most about 0.25 eV.", "bulk_HSE06_and_r2SCAN_edges_seconds_on_16_CPUs": 175, "crystals": ["LaGaO₃ is indexed in Pnma, with a = 5.481 Å, b = 7.755 Å, c = 5.508 Å, as DFT relaxed it. It started from the Crystallography Open Database's entry 1526869, which PET-MAD relaxed first."], "structure_relaxed_by_PET_MAD": {"cell_angstrom": [[-5.508, 0.0, 0.0], [0.0, -21.924, 0.0], [0.0, 0.0, 34.795]], "elements": ["Ga", "Ga", "Ga", "Ga", "O", "O", "O", "O", "O", "O", "O", "O", "La", "La", "La", "La", "La", "La", "La", "La", "O", "O", "O", "O", "O", "O", "O", "O", "O", "O", "O", "O", "O", "O", "O", "O", "Ga", "Ga", "Ga", "Ga", "Ga", "Ga", "Ga", "Ga", "O", "O", "O", "O", "O", "O", "O", "O", "La", "La", "La", "La", "La", "La", "La", "La", "O", "O", "O", "O", "O", "O", "O", "O", "O", "O", "O", "O", "O", "O", "O", "O", "Ga", "Ga", "Ga", "Ga", "Ga", "Ga", "Ga", "Ga", "O", "O", "O", "O", "O", "O", "O", "O", "La", "La", "La", "La", "La", "La", "La", "La", "O", "O", "O", "O", "O", "O", "O", "O", "O", "O", "O", "O", "O", "O", "O", "O", "Ga", "Ga", "Ga", "Ga", "Ga", "Ga", "Ga", "Ga", "O", "O", "O", "O", "O", "O", "O", "O", "La", "La", "La", "La", "La", "La", "La", "La", "O", "O", "O", "O", "O", "O", "O", "O", "O", "O", "O", "O", "O", "O", "O", "O", "Ga", "Ga", "Ga", "Ga", "Ag", "Ag", "Ag", "Ag", "Ag", "Ag", "Ag", "Ag", "Ag", "Ag", "Ag", "Ag", "Ag", "Ag", "Ag", "Ag", "Ag", "Ag", "Ag", "Ag", "Ag", "Ag", "Ag", "Ag", "Ag", "Ag", "Ag", "Ag", "Ag", "Ag", "Ag", "Ag", "Ag", "Ag", "Ag", "Ag", "Ag", "Ag", "Ag", "Ag", "Ag", "Ag", "Ag", "Ag", "Ag", "Ag", "Ag", "Ag", "Ag", "Ag", "Ag", "Ag", "Ag", "Ag", "Ag", "Ag"], "positions_angstrom": [[-3.056, -13.433, 5.793], [-3.056, -7.952, 5.793], [-3.056, -2.47, 5.793], [-3.056, -18.914, 5.793], [-4.305, -14.622, 6.017], [-4.305, -9.14, 6.017], [-4.305, -3.659, 6.017], [-4.305, -20.102, 6.017], [-2.626, -11.803, 5.5], [-2.626, -6.322, 5.5], [-2.626, -0.841, 5.5], [-2.626, -17.284, 5.5], [-2.765, -16.244, 7.557], [-2.765, -10.763, 7.557], [-2.765, -5.282, 7.557], [-2.765, -21.725, 7.557], [-0.005, -13.563, 7.788], [-0.005, -8.082, 7.788], [-0.005, -2.601, 7.788], [-0.005, -19.044, 7.788], [-0.364, -11.111, 7.71], [-0.364, -5.63, 7.71], [-0.364, -0.149, 7.71], [-0.364, -16.592, 7.71], [-2.316, -13.741, 7.572], [-2.316, -8.26, 7.572], [-2.316, -2.779, 7.572], [-2.316, -19.222, 7.572], [-3.9, -12.15, 9.303], [-3.9, -6.669, 9.303], [-3.9, -1.188, 9.303], [-3.9, -17.631, 9.303], [-4.266, -14.877, 9.35], [-4.266, -9.396, 9.35], [-4.266, -3.915, 9.35], [-4.266, -20.358, 9.35], [-2.745, -13.682, 9.644], [-2.745, -8.2, 9.644], [-2.745, -2.719, 9.644], [-2.745, -19.162, 9.644], [-5.502, -16.438, 9.578], [-5.502, -10.956, 9.578], [-5.502, -5.475, 9.578], [-5.502, -21.918, 9.578], [-1.515, -15.186, 9.857], [-1.515, -9.705, 9.857], [-1.515, -4.224, 9.857], [-1.515, -20.667, 9.857], [-1.212, -12.501, 9.954], [-1.212, -7.02, 9.954], [-1.212, -1.539, 9.954], [-1.212, -17.982, 9.954], [-2.72, -11.066, 11.526], [-2.72, -5.584, 11.526], [-2.72, -0.103, 11.526], [-2.72, -16.546, 11.526], [-0.019, -13.819, 11.596], [-0.019, -8.338, 11.596], [-0.019, -2.857, 11.596], [-0.019, -19.3, 11.596], [-5.131, -16.394, 11.536], [-5.131, -10.913, 11.536], [-5.131, -5.432, 11.536], [-5.131, -21.875, 11.536], [-3.13, -13.657, 11.57], [-3.13, -8.176, 11.57], [-3.13, -2.695, 11.57], [-3.13, -19.138, 11.57], [-1.256, -12.455, 13.217], [-1.256, -6.974, 13.217], [-1.256, -1.493, 13.217], [-1.256, -17.936, 13.217], [-1.498, -15.196, 13.217], [-1.498, -9.715, 13.217], [-1.498, -4.234, 13.217], [-1.498, -20.677, 13.217], [0.0, -16.443, 13.499], [0.0, -10.962, 13.499], [0.0, -5.481, 13.499], [0.0, 0.0, 13.499], [-2.754, -13.703, 13.499], [-2.754, -8.222, 13.499], [-2.754, -2.74, 13.499], [-2.754, -19.184, 13.499], [-4.255, -14.952, 13.778], [-4.255, -9.47, 13.768], [-4.251, -3.989, 13.774], [-4.252, -20.435, 13.789], [-4.01, -12.212, 13.761], [-4.015, -6.731, 13.755], [-4.015, -1.25, 13.771], [-4.008, -17.695, 13.774], [-2.782, -16.317, 15.467], [-2.781, -10.868, 15.452], [-2.79, -5.385, 15.419], [-2.789, -21.798, 15.461], [-5.476, -13.591, 15.474], [-5.484, -8.127, 15.446], [-5.478, -2.626, 15.448], [-5.463, -19.049, 15.489], [-0.38, -11.007, 15.432], [-0.387, -5.52, 15.402], [-0.384, -0.06, 15.45], [-0.38, -16.501, 15.454], [-2.376, -13.751, 15.476], [-2.394, -8.266, 15.451], [-2.384, -2.793, 15.45], [-2.364, -19.261, 15.493], [-3.992, -12.176, 17.038], [-4.021, -6.694, 17.042], [-4.002, -1.266, 17.064], [-3.965, -17.666, 17.053], [-4.282, -14.944, 17.068], [-4.295, -9.45, 17.067], [-4.269, -4.024, 17.096], [-4.269, -20.451, 17.089], [-2.789, -13.716, 17.472], [-2.765, -8.258, 17.416], [-2.755, -2.756, 17.404], [-2.774, -19.205, 17.488], [-5.459, -16.456, 17.427], [-5.474, -10.969, 17.384], [-5.53, -5.502, 17.313], [-5.469, -0.009, 17.395], [-1.507, -15.265, 17.75], [-1.516, -9.787, 17.69], [-1.486, -4.264, 17.633], [-1.494, -20.766, 17.793], [-1.184, -12.482, 17.71], [-1.208, -6.992, 17.623], [-1.188, -1.534, 17.695], [-1.154, -17.996, 17.758], [-2.587, -11.154, 19.466], [-2.783, -5.638, 19.234], [-2.566, -0.281, 19.474], [-2.577, -16.669, 19.479], [-0.06, -13.821, 19.408], [-0.005, -8.348, 19.338], [0.042, -2.894, 19.276], [-0.05, -19.377, 19.466], [-4.926, -16.378, 19.426], [-4.944, -10.844, 19.408], [-5.197, -5.403, 19.465], [-4.923, -22.017, 19.432], [-3.223, -13.552, 19.316], [-3.137, -8.038, 19.257], [-3.153, -2.75, 19.291], [-3.218, -19.084, 19.338], [-6.61, -12.402, 21.023], [-5.156, -7.449, 21.497], [-6.532, -1.737, 21.016], [-6.554, -17.941, 21.052], [-1.314, -15.216, 21.009], [-1.344, -9.638, 20.988], [-1.902, -5.438, 21.287], [-1.291, -20.876, 21.021], [0.039, -16.449, 21.284], [-0.019, -10.914, 21.248], [-0.067, -5.686, 21.33], [0.04, -0.227, 21.29], [-7.12, -17.794, 23.234], [-7.076, -14.143, 22.932], [-7.049, -11.336, 23.367], [-6.947, -8.304, 22.967], [-6.98, -4.997, 23.462], [-7.068, -2.116, 23.168], [-7.11, -20.678, 23.232], [-9.825, -17.704, 23.258], [-9.791, -14.747, 23.098], [-9.743, -11.497, 23.335], [-9.666, -8.567, 23.106], [-9.691, -4.607, 23.129], [-9.779, -1.747, 23.143], [-9.823, -20.753, 23.216], [-8.449, -19.219, 25.248], [-8.399, -16.079, 25.197], [-8.407, -13.076, 25.196], [-8.37, -9.753, 25.237], [-8.394, -6.771, 25.115], [-8.386, -3.439, 25.282], [-8.402, -0.395, 25.234], [-5.688, -19.222, 25.261], [-5.693, -16.066, 25.194], [-5.658, -13.062, 25.21], [-5.628, -9.769, 25.254], [-5.622, -6.749, 25.17], [-5.617, -3.458, 25.287], [-5.682, -0.4, 25.235], [-7.025, -17.641, 27.258], [-7.025, -14.509, 27.258], [-7.025, -11.377, 27.258], [-7.025, -8.245, 27.258], [-7.025, -5.113, 27.258], [-7.025, -1.981, 27.258], [-7.025, -20.774, 27.258], [-9.779, -17.641, 27.258], [-9.779, -14.509, 27.258], [-9.779, -11.377, 27.258], [-9.779, -8.245, 27.258], [-9.779, -5.113, 27.258], [-9.779, -1.981, 27.258], [-9.779, -20.774, 27.258], [-8.402, -19.208, 29.295], [-8.402, -16.076, 29.295], [-8.402, -12.943, 29.295], [-8.402, -9.811, 29.295], [-8.402, -6.679, 29.295], [-8.402, -3.547, 29.295], [-8.402, -0.415, 29.295], [-5.648, -19.208, 29.295], [-5.648, -16.076, 29.295], [-5.648, -12.943, 29.295], [-5.648, -9.811, 29.295], [-5.648, -6.679, 29.295], [-5.648, -3.547, 29.295], [-5.648, -0.415, 29.295]]}, "structure_relaxed_by_DFT": {"cell_angstrom": [[-5.508, 0.0, 0.0], [0.0, -21.924, 0.0], [0.0, 0.0, 34.795]], "elements": ["Ga", "Ga", "Ga", "Ga", "O", "O", "O", "O", "O", "O", "O", "O", "La", "La", "La", "La", "La", "La", "La", "La", "O", "O", "O", "O", "O", "O", "O", "O", "O", "O", "O", "O", "O", "O", "O", "O", "Ga", "Ga", "Ga", "Ga", "Ga", "Ga", "Ga", "Ga", "O", "O", "O", "O", "O", "O", "O", "O", "La", "La", "La", "La", "La", "La", "La", "La", "O", "O", "O", "O", "O", "O", "O", "O", "O", "O", "O", "O", "O", "O", "O", "O", "Ga", "Ga", "Ga", "Ga", "Ga", "Ga", "Ga", "Ga", "O", "O", "O", "O", "O", "O", "O", "O", "La", "La", "La", "La", "La", "La", "La", "La", "O", "O", "O", "O", "O", "O", "O", "O", "O", "O", "O", "O", "O", "O", "O", "O", "Ga", "Ga", "Ga", "Ga", "Ga", "Ga", "Ga", "Ga", "O", "O", "O", "O", "O", "O", "O", "O", "La", "La", "La", "La", "La", "La", "La", "La", "O", "O", "O", "O", "O", "O", "O", "O", "O", "O", "O", "O", "O", "O", "O", "O", "Ga", "Ga", "Ga", "Ga", "Ag", "Ag", "Ag", "Ag", "Ag", "Ag", "Ag", "Ag", "Ag", "Ag", "Ag", "Ag", "Ag", "Ag", "Ag", "Ag", "Ag", "Ag", "Ag", "Ag", "Ag", "Ag", "Ag", "Ag", "Ag", "Ag", "Ag", "Ag", "Ag", "Ag", "Ag", "Ag", "Ag", "Ag", "Ag", "Ag", "Ag", "Ag", "Ag", "Ag", "Ag", "Ag", "Ag", "Ag", "Ag", "Ag", "Ag", "Ag", "Ag", "Ag", "Ag", "Ag", "Ag", "Ag", "Ag", "Ag"], "positions_angstrom": [[-3.056, -13.433, 5.793], [-3.056, -7.952, 5.793], [-3.056, -2.47, 5.793], [-3.056, -18.914, 5.793], [-4.305, -14.622, 6.017], [-4.305, -9.14, 6.017], [-4.305, -3.659, 6.017], [-4.305, -20.102, 6.017], [-2.626, -11.803, 5.5], [-2.626, -6.322, 5.5], [-2.626, -0.841, 5.5], [-2.626, -17.284, 5.5], [-2.765, -16.244, 7.557], [-2.765, -10.763, 7.557], [-2.765, -5.282, 7.557], [-2.765, -21.725, 7.557], [-0.005, -13.563, 7.788], [-0.005, -8.082, 7.788], [-0.005, -2.601, 7.788], [-0.005, -19.044, 7.788], [-0.364, -11.111, 7.71], [-0.364, -5.63, 7.71], [-0.364, -0.149, 7.71], [-0.364, -16.592, 7.71], [-2.316, -13.741, 7.572], [-2.316, -8.26, 7.572], [-2.316, -2.779, 7.572], [-2.316, -19.222, 7.572], [-3.9, -12.15, 9.303], [-3.9, -6.669, 9.303], [-3.9, -1.188, 9.303], [-3.9, -17.631, 9.303], [-4.266, -14.877, 9.35], [-4.266, -9.396, 9.35], [-4.266, -3.915, 9.35], [-4.266, -20.358, 9.35], [-2.745, -13.682, 9.644], [-2.745, -8.2, 9.644], [-2.745, -2.719, 9.644], [-2.745, -19.162, 9.644], [-5.502, -16.438, 9.578], [-5.502, -10.956, 9.578], [-5.502, -5.475, 9.578], [-5.502, -21.918, 9.578], [-1.515, -15.186, 9.857], [-1.515, -9.705, 9.857], [-1.515, -4.224, 9.857], [-1.515, -20.667, 9.857], [-1.212, -12.501, 9.954], [-1.212, -7.02, 9.954], [-1.212, -1.539, 9.954], [-1.212, -17.982, 9.954], [-2.72, -11.066, 11.526], [-2.72, -5.584, 11.526], [-2.72, -0.103, 11.526], [-2.72, -16.546, 11.526], [-0.019, -13.819, 11.596], [-0.019, -8.338, 11.596], [-0.019, -2.857, 11.596], [-0.019, -19.3, 11.596], [-5.131, -16.394, 11.536], [-5.131, -10.913, 11.536], [-5.131, -5.432, 11.536], [-5.131, -21.875, 11.536], [-3.13, -13.657, 11.57], [-3.13, -8.176, 11.57], [-3.13, -2.695, 11.57], [-3.13, -19.138, 11.57], [-1.256, -12.455, 13.217], [-1.256, -6.974, 13.217], [-1.256, -1.493, 13.217], [-1.256, -17.936, 13.217], [-1.498, -15.196, 13.217], [-1.498, -9.715, 13.217], [-1.498, -4.234, 13.217], [-1.498, -20.677, 13.217], [0.0, -16.443, 13.499], [0.0, -10.962, 13.499], [0.0, -5.481, 13.499], [0.0, 0.0, 13.499], [-2.754, -13.703, 13.499], [-2.754, -8.222, 13.499], [-2.754, -2.74, 13.499], [-2.754, -19.184, 13.499], [-4.253, -14.951, 13.778], [-4.252, -9.468, 13.769], [-4.25, -3.988, 13.772], [-4.25, -20.433, 13.786], [-4.012, -12.212, 13.768], [-4.016, -6.731, 13.76], [-4.016, -1.25, 13.772], [-4.008, -17.695, 13.778], [-2.774, -16.329, 15.448], [-2.774, -10.872, 15.437], [-2.784, -5.392, 15.398], [-2.779, -21.809, 15.44], [-5.479, -13.601, 15.451], [-5.489, -8.139, 15.43], [-5.484, -2.636, 15.424], [-5.47, -19.063, 15.465], [-0.382, -10.989, 15.427], [-0.392, -5.511, 15.395], [-0.388, -0.049, 15.438], [-0.384, -16.492, 15.448], [-2.369, -13.749, 15.472], [-2.386, -8.26, 15.454], [-2.38, -2.789, 15.445], [-2.356, -19.256, 15.486], [-4.002, -12.183, 17.036], [-4.03, -6.699, 17.049], [-4.019, -1.277, 17.052], [-3.976, -17.675, 17.049], [-4.266, -14.948, 17.067], [-4.275, -9.453, 17.072], [-4.253, -4.034, 17.094], [-4.251, -20.456, 17.08], [-2.781, -13.712, 17.449], [-2.758, -8.244, 17.406], [-2.753, -2.751, 17.387], [-2.77, -19.201, 17.465], [-5.453, -16.453, 17.396], [-5.47, -10.962, 17.356], [-5.527, -5.493, 17.29], [-5.462, -0.005, 17.365], [-1.478, -15.24, 17.741], [-1.488, -9.759, 17.688], [-1.468, -4.244, 17.625], [-1.466, -20.74, 17.775], [-1.202, -12.455, 17.696], [-1.216, -6.967, 17.628], [-1.21, -1.506, 17.678], [-1.175, -17.97, 17.741], [-2.587, -11.133, 19.411], [-2.781, -5.61, 19.202], [-2.562, -0.239, 19.424], [-2.571, -16.644, 19.428], [-0.029, -13.799, 19.342], [0.02, -8.324, 19.295], [0.052, -2.868, 19.223], [-0.027, -19.348, 19.406], [-4.913, -16.384, 19.414], [-4.939, -10.854, 19.397], [-5.201, -5.385, 19.476], [-4.912, -22.01, 19.41], [-3.214, -13.554, 19.305], [-3.131, -8.026, 19.256], [-3.149, -2.749, 19.282], [-3.21, -19.097, 19.326], [-6.622, -12.384, 21.004], [-5.152, -7.436, 21.496], [-6.534, -1.72, 20.982], [-6.566, -17.928, 21.021], [-1.287, -15.188, 20.959], [-1.332, -9.614, 20.955], [-1.922, -5.447, 21.293], [-1.268, -20.853, 20.984], [0.036, -16.442, 21.252], [-0.027, -10.902, 21.21], [-0.09, -5.69, 21.31], [0.05, -0.219, 21.252], [-7.121, -17.808, 23.178], [-7.176, -14.024, 22.782], [-7.062, -11.304, 23.36], [-6.968, -8.285, 22.881], [-6.976, -5.016, 23.461], [-7.112, -2.168, 23.074], [-7.12, -20.654, 23.162], [-9.823, -17.669, 23.221], [-9.868, -14.718, 23.091], [-9.755, -11.551, 23.274], [-9.671, -8.664, 23.005], [-9.674, -4.699, 23.147], [-9.82, -1.789, 23.121], [-9.83, -20.769, 23.174], [-8.449, -19.224, 25.172], [-8.393, -16.062, 25.122], [-8.426, -13.094, 25.132], [-8.39, -9.739, 25.178], [-8.407, -6.813, 25.034], [-8.398, -3.414, 25.219], [-8.404, -0.406, 25.146], [-5.687, -19.228, 25.182], [-5.691, -16.092, 25.16], [-5.683, -13.093, 25.122], [-5.64, -9.762, 25.178], [-5.624, -6.808, 25.083], [-5.626, -3.429, 25.202], [-5.692, -0.397, 25.164], [-7.033, -17.642, 27.161], [-7.033, -14.51, 27.161], [-7.033, -11.378, 27.161], [-7.033, -8.246, 27.161], [-7.033, -5.114, 27.161], [-7.033, -1.982, 27.161], [-7.033, -20.774, 27.161], [-9.787, -17.642, 27.161], [-9.787, -14.51, 27.161], [-9.787, -11.378, 27.161], [-9.787, -8.246, 27.161], [-9.787, -5.114, 27.161], [-9.787, -1.982, 27.161], [-9.787, -20.774, 27.161], [-8.41, -19.208, 29.198], [-8.41, -16.076, 29.198], [-8.41, -12.944, 29.198], [-8.41, -9.812, 29.198], [-8.41, -6.68, 29.198], [-8.41, -3.548, 29.198], [-8.41, -0.416, 29.198], [-5.656, -19.208, 29.198], [-5.656, -16.076, 29.198], [-5.656, -12.944, 29.198], [-5.656, -9.812, 29.198], [-5.656, -6.68, 29.198], [-5.656, -3.548, 29.198], [-5.656, -0.416, 29.198]]}, "notes_on_the_results": {"warnings": ["To fit the cell, the film is strained by over 7% in one direction, far more than a thick film would hold.", "The film wasn't laid on the reconstruction whose surface energy is given, but on a costlier one. On the lower one its height, its structure and any barrier could differ a good deal."], "why_null": "Values of work_of_adhesion_J_per_m2, work_to_part_J_per_m2, work_to_part_before_sides_relax_J_per_m2, work_to_part_by_PET_MAD_J_per_m2, given_back_as_sides_relax_J_per_m2, contact_angle_degrees, electron_barrier_with_HSE06_edges_eV, barrier_range_over_the_middle_atoms_eV, first_layer_above_highest_ceramic_atom_angstrom and first_layer_to_nearest_ceramic_atom that aren't known to be sound are left out."}, "run_times": ["search of a film's placings with PET-MAD (216 atoms): 273 s on 16 vCPUs (AMD EPYC).", "r²SCAN+rVV10 relaxation of a slab, 6 runs (56 to 216 atoms): 55 to 3,185 s each on 16 vCPUs (AMD EPYC, Intel Xeon).", "r²SCAN+rVV10 levels of a slab (216 atoms): 278 s on 16 vCPUs (Intel Xeon)."]}